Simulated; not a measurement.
{"material": "amorphous Tm₁O₁.₂₉N₀.₁₄ on Ge", "family": "amorphous insulators on silicon, germanium and other cubic channels", "design": {"channel": "Ge", "host": "Tm", "guest": null, "share": 0.5, "nitrogen": 0.1}, "what": "one periodic stack of amorphous Tm₁O₁.₂₉N₀.₁₄ and Ge(001), with two interfaces", "formula": "Tm51Ge88N9O79", "method": "A stack is periodic, with two abrupt interfaces on Ge(001), and has no native oxide, interlayer, hydrogen or fixed charge. The insulator has just enough extra anions to take the electrons of the faces' cut bonds. The insulator was melted and quenched between the faces by the learned potential PET-MAD, with every mass set to 25 u, under restraints that keep the channel whole, its back bonds free of anions, the anions apart and the film unpolarised. Then r²SCAN relaxed it for up to about eight steps at one k-point, with the channel's inner planes held, and lined up the two sides by the potentials at their atoms. The insulator's edges are medians over 6 cells of the glass alone, which PET-MAD quenched and r²SCAN relaxed. They are from PBE0 with 1/ε∞ of exact exchange, in one snapshot of PET-MAD's zero-point and 300 K vibrations. The channel's edges are HSE06's at r²SCAN's lattice, with the valence edge raised as spin–orbit coupling raises r²SCAN's. The code is our DFT code, but for the channel's lattice and spin–orbit shift and the glass's ε∞, which are VASP's.", "check_against_measurements": {"summary": "This method failed its check, against internal photoemission from one group on 12 channels and photoemission from seven groups on silicon. Between channels, a change in the insulator's conduction edge over the channel's valence edge was 0.68 eV off (root mean square), where 0.5 was allowed and predicting no change gives 0.70. A change of insulator was 0.69 eV off for electrons, against 0.64, and 0.87 for holes, against 0.92. Without silica, both were about twice as far off as predicting no change. Against internal photoemission, the conduction edges of insulators other than silica lay 0.5 eV too low on silicon, on average, and 0.5 eV too high on germanium. Barriers for holes were 0.7 eV too high on average, and Al₂O₃'s and HfO₂'s on silicon 0.9 to 2.3 eV too high. Nine of the alloy channels weren't compared, SiGe among them. The channel's gap, which the barrier for electrons subtracts, is unchecked, as are the density, the permittivity and the bonds.", "properties": {}}, "known_limit": "Where our DFT code holds a lanthanide's 4f shell in the core, it uses pslibrary's PAW files with an added f projector. That projector was set by agreement with VASP, so a repeat in VASP isn't wholly independent.", "caveats": ["The potential feels no long-range field, and it sets where the ions near the interface end up, and so the interface's dipole. Melting eight pairs again in r²SCAN moved their mean barriers by up to 0.7 eV, and the standard errors leave that out.", "A stack has a gap if r²SCAN gives it over 0.3 eV at its one k-point. The others are averaged in, and the mean is unsound if they are the majority.", "The learned potential treated Tm as Lu. DFT has Tm with its 4f shell in the core, so the edges leave out any 4f levels.", "By our own rule, a cell is partly crystallised if its cations' strongest Bragg peak is over half a perfect crystal's. Glassy ones have 0.15 to 0.4 of it, and some lie between.", "The hybrid's gaps of these glasses can miss those of real films by about 2 eV either way. Silica's is 9.9 eV against a measured 8.9 (Afanas'ev and Stesmans, 2000)."], "this_stack": {"electron_barrier_ev": 2.404, "hole_barrier_ev": 1.358, "r2scan_gap_at_one_k_point_ev": 0.088}, "mean_of_all_stacks": {"electron_barrier_ev": 2.286, "hole_barrier_ev": 1.475, "percent_with_a_gap": 50.0}, "partly_crystallised": false, "strongest_bragg_peak_of_the_cations": 0.358, "mean_atom_of_the_channel_faces": {"bonds_to_insulator_anions": 1.875, "bonds_to_insulator_cations": 0.0, "bonds_along_the_face": 0.125, "share_with_under_four_bonds": 0.062}, "largest_force_left_ev_angstrom": 0.288, "quench_ps": 13.8, "structure_from_learned_potential": {"lattice_angstrom": [[11.361, 0.0, 0.0], [0.0, 11.361, 0.0], [0.0, 0.0, 31.249]], "sites_fractional": [["Ge", 0.0012, 0.9563, 0.4633], ["Ge", 0.2808, 0.2889, 0.4446], ["Ge", 0.0365, 0.5289, 0.45], ["Ge", 0.2388, 0.7219, 0.4454], ["Ge", 0.5026, 0.0351, 0.4557], ["Ge", 0.7283, 0.2043, 0.4852], ["Ge", 0.4501, 0.4337, 0.452], ["Ge", 0.7841, 0.7663, 0.4625], ["Ge", 0.1273, 0.3821, 0.4032], ["Ge", 0.3704, 0.1283, 0.4047], ["Ge", 0.1248, 0.8707, 0.4063], ["Ge", 0.3822, 0.6066, 0.4063], ["Ge", 0.6376, 0.3565, 0.4171], ["Ge", 0.878, 0.1215, 0.4235], ["Ge", 0.6291, 0.8782, 0.4179], ["Ge", 0.8767, 0.6297, 0.4093], ["Ge", 0.9927, 0.2456, 0.3676], ["Ge", 0.2473, 0.9984, 0.3628], ["Ge", 0.9986, 0.7488, 0.3622], ["Ge", 0.2522, 0.501, 0.359], ["Ge", 0.5066, 0.2542, 0.3639], ["Ge", 0.752, 0.0035, 0.3694], ["Ge", 0.5057, 0.7518, 0.3674], ["Ge", 0.7444, 0.4981, 0.367], ["Ge", 0.125, 0.125, 0.3181], ["Ge", 0.375, 0.375, 0.3181], ["Ge", 0.125, 0.625, 0.3181], ["Ge", 0.375, 0.875, 0.3181], ["Ge", 0.625, 0.125, 0.3181], ["Ge", 0.875, 0.375, 0.3181], ["Ge", 0.625, 0.625, 0.3181], ["Ge", 0.875, 0.875, 0.3181], ["Ge", 0.0, 0.0, 0.2727], ["Ge", 0.25, 0.25, 0.2727], ["Ge", 0.0, 0.5, 0.2727], ["Ge", 0.25, 0.75, 0.2727], ["Ge", 0.5, 0.0, 0.2727], ["Ge", 0.75, 0.25, 0.2727], ["Ge", 0.5, 0.5, 0.2727], ["Ge", 0.75, 0.75, 0.2727], ["Ge", 0.125, 0.375, 0.2272], ["Ge", 0.375, 0.125, 0.2272], ["Ge", 0.125, 0.875, 0.2272], ["Ge", 0.375, 0.625, 0.2272], ["Ge", 0.625, 0.375, 0.2272], ["Ge", 0.875, 0.125, 0.2272], ["Ge", 0.625, 0.875, 0.2272], ["Ge", 0.875, 0.625, 0.2272], ["Ge", 0.0, 0.25, 0.1818], ["Ge", 0.25, 0.0, 0.1818], ["Ge", 0.0, 0.75, 0.1818], ["Ge", 0.25, 0.5, 0.1818], ["Ge", 0.5, 0.25, 0.1818], ["Ge", 0.75, 0.0, 0.1818], ["Ge", 0.5, 0.75, 0.1818], ["Ge", 0.75, 0.5, 0.1818], ["Ge", 0.125, 0.125, 0.1363], ["Ge", 0.375, 0.375, 0.1363], ["Ge", 0.125, 0.625, 0.1363], ["Ge", 0.375, 0.875, 0.1363], ["Ge", 0.625, 0.125, 0.1363], ["Ge", 0.875, 0.375, 0.1363], ["Ge", 0.625, 0.625, 0.1363], ["Ge", 0.875, 0.875, 0.1363], ["Ge", 0.9973, 0.9994, 0.0907], ["Ge", 0.2461, 0.2539, 0.0892], ["Ge", 0.0026, 0.4963, 0.0889], ["Ge", 0.2499, 0.7548, 0.0899], ["Ge", 0.4957, 0.0062, 0.0884], ["Ge", 0.7477, 0.2519, 0.09], ["Ge", 0.4989, 0.5032, 0.092], ["Ge", 0.7557, 0.7496, 0.0889], ["Ge", 0.1226, 0.3743, 0.0406], ["Ge", 0.3704, 0.1382, 0.0408], ["Ge", 0.1216, 0.8766, 0.044], ["Ge", 0.3813, 0.6318, 0.0465], ["Ge", 0.6111, 0.373, 0.0461], ["Ge", 0.8714, 0.1235, 0.046], ["Ge", 0.6392, 0.8924, 0.046], ["Ge", 0.8855, 0.6217, 0.0411], ["Ge", 0.0081, 0.2216, 0.9956], ["Ge", 0.2233, 0.0242, 0.9994], ["Ge", 0.0543, 0.7123, 0.995], ["Ge", 0.2597, 0.5072, 0.0011], ["Ge", 0.4572, 0.3031, 0.9927], ["Ge", 0.7467, 0.0207, 0.9944], ["Ge", 0.5359, 0.7419, 0.004], ["Ge", 0.737, 0.4956, 0.0015], ["O", 0.9805, 0.3175, 0.7642], ["Tm", 0.8653, 0.1616, 0.7435], ["O", 0.2455, 0.8383, 0.6987], ["O", 0.5392, 0.2504, 0.947], ["O", 0.9777, 0.8111, 0.8312], ["O", 0.5765, 0.1703, 0.4718], ["O", 0.6445, 0.6249, 0.9836], ["Tm", 0.6171, 0.69, 0.5579], ["O", 0.6901, 0.5788, 0.8165], ["O", 0.542, 0.2378, 0.6871], ["Tm", 0.3984, 0.7706, 0.7296], ["Tm", 0.6187, 0.4134, 0.817], ["Tm", 0.1493, 0.4353, 0.6251], ["O", 0.0294, 0.3707, 0.6736], ["O", 0.2954, 0.9652, 0.5925], ["O", 0.9738, 0.434, 0.4901], ["Tm", 0.3772, 0.2527, 0.6472], ["O", 0.9626, 0.7515, 0.67], ["O", 0.0367, 0.3002, 0.8501], ["O", 0.0162, 0.5732, 0.7548], ["Tm", 0.8805, 0.3143, 0.6312], ["Tm", 0.3676, 0.477, 0.7376], ["Tm", 0.5637, 0.0511, 0.5599], ["Tm", 0.6005, 0.3662, 0.5709], ["O", 0.4075, 0.7631, 0.6499], ["O", 0.4829, 0.624, 0.77], ["O", 0.7347, 0.6282, 0.9022], ["Tm", 0.039, 0.7863, 0.5401], ["O", 0.9619, 0.5575, 0.8605], ["Tm", 0.0687, 0.1434, 0.8116], ["O", 0.8051, 0.2766, 0.6957], ["O", 0.2369, 0.0576, 0.795], ["O", 0.0099, 0.1596, 0.5516], ["N", 0.1373, 0.6302, 0.4779], ["O", 0.7277, 0.0942, 0.5291], ["O", 0.7294, 0.3346, 0.5177], ["Tm", 0.92, 0.398, 0.8912], ["Tm", 0.8219, 0.6853, 0.8437], ["Tm", 0.3161, 0.4313, 0.8969], ["O", 0.7026, 0.7453, 0.6163], ["Tm", 0.1268, 0.6154, 0.9014], ["Tm", 0.3374, 0.3144, 0.552], ["Tm", 0.1114, 0.689, 0.7094], ["O", 0.4895, 0.4756, 0.8639], ["O", 0.2289, 0.2633, 0.4981], ["O", 0.5388, 0.8625, 0.5669], ["Tm", 0.0041, 0.8962, 0.8906], ["Tm", 0.6594, 0.6423, 0.752], ["O", 0.7697, 0.7833, 0.7775], ["Tm", 0.6454, 0.4041, 0.6849], ["Tm", 0.3454, 0.8194, 0.9143], ["O", 0.6538, 0.0871, 0.8959], ["Tm", 0.5704, 0.8463, 0.6428], ["N", 0.2173, 0.2524, 0.6032], ["N", 0.1245, 0.1284, 0.9738], ["O", 0.9668, 0.4109, 0.5827], ["O", 0.8849, 0.0681, 0.8054], ["O", 0.1721, 0.802, 0.8813], ["Tm", 0.0902, 0.4554, 0.8045], ["Tm", 0.9029, 0.4479, 0.7227], ["Tm", 0.6172, 0.8967, 0.8839], ["O", 0.6926, 0.2989, 0.6228], ["N", 0.3701, 0.4227, 0.9689], ["O", 0.0696, 0.0624, 0.8741], ["O", 0.1029, 0.9527, 0.5059], ["N", 0.2168, 0.5735, 0.8376], ["Tm", 0.6524, 0.9369, 0.7512], ["O", 0.8048, 0.8461, 0.89], ["Tm", 0.4789, 0.1879, 0.7499], ["O", 0.2898, 0.9327, 0.9621], ["O", 0.4995, 0.3672, 0.7671], ["O", 0.4396, 0.0053, 0.5061], ["Tm", 0.8393, 0.5102, 0.5321], ["O", 0.6973, 0.5257, 0.5761], ["Tm", 0.1496, 0.2809, 0.7175], ["O", 0.1251, 0.4236, 0.914], ["O", 0.2653, 0.6344, 0.7429], ["Tm", 0.3625, 0.8629, 0.5417], ["Tm", 0.3985, 0.9804, 0.8133], ["Tm", 0.2053, 0.0056, 0.7254], ["O", 0.7276, 0.6638, 0.5012], ["O", 0.5282, 0.7887, 0.9491], ["O", 0.8609, 0.1086, 0.6248], ["O", 0.9917, 0.7385, 0.9404], ["O", 0.0823, 0.8409, 0.7536], ["O", 0.1212, 0.0057, 0.6597], ["Tm", 0.4017, 0.6376, 0.8302], ["Tm", 0.9158, 0.8958, 0.7717], ["O", 0.5136, 0.7433, 0.8691], ["Tm", 0.6997, 0.1319, 0.6642], ["O", 0.4359, 0.4507, 0.5098], ["O", 0.302, 0.2437, 0.8925], ["O", 0.8441, 0.9088, 0.9761], ["O", 0.4292, 0.9699, 0.883], ["Tm", 0.2245, 0.8212, 0.6306], ["O", 0.6699, 0.1446, 0.7617], ["O", 0.2053, 0.459, 0.5578], ["O", 0.5918, 0.0247, 0.628], ["O", 0.9363, 0.2518, 0.9428], ["O", 0.0538, 0.1128, 0.7392], ["N", 0.8897, 0.8625, 0.4907], ["O", 0.3451, 0.7544, 0.4862], ["O", 0.2153, 0.7459, 0.5634], ["O", 0.5892, 0.7951, 0.712], ["O", 0.3453, 0.6244, 0.9103], ["Tm", 0.8871, 0.0336, 0.5606], ["O", 0.7246, 0.467, 0.744], ["O", 0.8162, 0.4956, 0.6615], ["O", 0.4809, 0.2094, 0.5723], ["O", 0.766, 0.4181, 0.9535], ["O", 0.9274, 0.6489, 0.5635], ["O", 0.6228, 0.9512, 0.8202], ["O", 0.4394, 0.6423, 0.5703], ["O", 0.3047, 0.1663, 0.7068], ["Tm", 0.8034, 0.7452, 0.9484], ["Tm", 0.5531, 0.6046, 0.9132], ["Tm", 0.7, 0.1248, 0.8298], ["O", 0.2253, 0.3705, 0.7684], ["Tm", 0.295, 0.5993, 0.5287], ["Tm", 0.1444, 0.0734, 0.5951], ["Tm", 0.7252, 0.2328, 0.9328], ["O", 0.199, 0.6183, 0.6457], ["N", 0.8116, 0.9925, 0.7115], ["Tm", 0.0708, 0.3254, 0.5345], ["Tm", 0.1235, 0.2151, 0.9086], ["O", 0.5067, 0.5332, 0.6879], ["O", 0.4373, 0.4085, 0.6066], ["Tm", 0.3933, 0.5772, 0.6354], ["Tm", 0.8563, 0.6513, 0.6261], ["O", 0.503, 0.1675, 0.8265], ["O", 0.7488, 0.3038, 0.8655], ["O", 0.2843, 0.3991, 0.678], ["N", 0.1679, 0.6178, 0.9746], ["Tm", 0.1558, 0.7502, 0.8106], ["N", 0.0006, 0.9077, 0.5916], ["Tm", 0.4611, 0.151, 0.8922], ["O", 0.3364, 0.8065, 0.8021], ["O", 0.4601, 0.9813, 0.7478], ["Tm", 0.9468, 0.9422, 0.6582]]}, "structure_after_r2scan": {"lattice_angstrom": [[11.361, 0.0, 0.0], [0.0, 11.361, 0.0], [0.0, 0.0, 31.249]], "sites_fractional": [["Ge", 0.9875, 0.9643, 0.4584], ["Ge", 0.2833, 0.2818, 0.4458], ["Ge", 0.0502, 0.5243, 0.4492], ["Ge", 0.2453, 0.7285, 0.4473], ["Ge", 0.5175, 0.0253, 0.4574], ["Ge", 0.7415, 0.2002, 0.4806], ["Ge", 0.4473, 0.4305, 0.4515], ["Ge", 0.7881, 0.7595, 0.4582], ["Ge", 0.135, 0.377, 0.4024], ["Ge", 0.3748, 0.1183, 0.4085], ["Ge", 0.1282, 0.8737, 0.4071], ["Ge", 0.3869, 0.6102, 0.4065], ["Ge", 0.6206, 0.3699, 0.4094], ["Ge", 0.8748, 0.1255, 0.4174], ["Ge", 0.6336, 0.8734, 0.4161], ["Ge", 0.8858, 0.6225, 0.4089], ["Ge", 0.9961, 0.2479, 0.3658], ["Ge", 0.2491, 0.9997, 0.3628], ["Ge", 0.0012, 0.7504, 0.3626], ["Ge", 0.2553, 0.5038, 0.3595], ["Ge", 0.4992, 0.2467, 0.3631], ["Ge", 0.7503, 0.002, 0.3674], ["Ge", 0.5075, 0.7524, 0.3663], ["Ge", 0.7519, 0.4992, 0.3655], ["Ge", 0.125, 0.125, 0.3181], ["Ge", 0.375, 0.375, 0.3181], ["Ge", 0.125, 0.625, 0.3181], ["Ge", 0.375, 0.875, 0.3181], ["Ge", 0.625, 0.125, 0.3181], ["Ge", 0.875, 0.375, 0.3181], ["Ge", 0.625, 0.625, 0.3181], ["Ge", 0.875, 0.875, 0.3181], ["Ge", 0.0, 0.0, 0.2727], ["Ge", 0.25, 0.25, 0.2727], ["Ge", 0.0, 0.5, 0.2727], ["Ge", 0.25, 0.75, 0.2727], ["Ge", 0.5, 0.0, 0.2727], ["Ge", 0.75, 0.25, 0.2727], ["Ge", 0.5, 0.5, 0.2727], ["Ge", 0.75, 0.75, 0.2727], ["Ge", 0.125, 0.375, 0.2272], ["Ge", 0.375, 0.125, 0.2272], ["Ge", 0.125, 0.875, 0.2272], ["Ge", 0.375, 0.625, 0.2272], ["Ge", 0.625, 0.375, 0.2272], ["Ge", 0.875, 0.125, 0.2272], ["Ge", 0.625, 0.875, 0.2272], ["Ge", 0.875, 0.625, 0.2272], ["Ge", 0.0, 0.25, 0.1818], ["Ge", 0.25, 0.0, 0.1818], ["Ge", 0.0, 0.75, 0.1818], ["Ge", 0.25, 0.5, 0.1818], ["Ge", 0.5, 0.25, 0.1818], ["Ge", 0.75, 0.0, 0.1818], ["Ge", 0.5, 0.75, 0.1818], ["Ge", 0.75, 0.5, 0.1818], ["Ge", 0.125, 0.125, 0.1363], ["Ge", 0.375, 0.375, 0.1363], ["Ge", 0.125, 0.625, 0.1363], ["Ge", 0.375, 0.875, 0.1363], ["Ge", 0.625, 0.125, 0.1363], ["Ge", 0.875, 0.375, 0.1363], ["Ge", 0.625, 0.625, 0.1363], ["Ge", 0.875, 0.875, 0.1363], ["Ge", 0.9979, 0.9997, 0.0917], ["Ge", 0.2458, 0.2522, 0.0894], ["Ge", 0.0006, 0.4982, 0.0895], ["Ge", 0.2525, 0.7521, 0.0916], ["Ge", 0.4907, 0.009, 0.0907], ["Ge", 0.7495, 0.2481, 0.0899], ["Ge", 0.5018, 0.5001, 0.093], ["Ge", 0.7549, 0.7495, 0.0899], ["Ge", 0.1188, 0.3723, 0.0422], ["Ge", 0.371, 0.1368, 0.0405], ["Ge", 0.1276, 0.8787, 0.0477], ["Ge", 0.3822, 0.627, 0.0486], ["Ge", 0.6154, 0.3714, 0.0463], ["Ge", 0.863, 0.1101, 0.0457], ["Ge", 0.6331, 0.8931, 0.0512], ["Ge", 0.8856, 0.6271, 0.0417], ["Ge", 0.001, 0.2199, 0.9983], ["Ge", 0.2188, 0.0246, 0.0006], ["Ge", 0.0595, 0.7198, 0.9993], ["Ge", 0.258, 0.5038, 0.0039], ["Ge", 0.4601, 0.305, 0.9941], ["Ge", 0.7206, 0.0157, 0.9956], ["Ge", 0.5372, 0.7389, 0.0088], ["Ge", 0.7385, 0.4985, 0.002], ["O", 0.9999, 0.2975, 0.761], ["Tm", 0.8732, 0.148, 0.7432], ["O", 0.2698, 0.8156, 0.6975], ["O", 0.5421, 0.2557, 0.9482], ["O", 0.9854, 0.7995, 0.8276], ["O", 0.6011, 0.1625, 0.458], ["O", 0.6437, 0.6255, 0.9853], ["Tm", 0.6487, 0.6923, 0.5584], ["O", 0.7157, 0.5552, 0.8151], ["O", 0.56, 0.2396, 0.6915], ["Tm", 0.4102, 0.7616, 0.7378], ["Tm", 0.6197, 0.404, 0.8259], ["Tm", 0.1848, 0.4192, 0.6298], ["O", 0.0507, 0.3484, 0.6701], ["O", 0.2993, 0.9541, 0.591], ["O", 0.9938, 0.4244, 0.4887], ["Tm", 0.401, 0.2242, 0.6518], ["O", 0.0015, 0.7299, 0.6596], ["O", 0.0427, 0.299, 0.8496], ["O", 0.0325, 0.5535, 0.7526], ["Tm", 0.9007, 0.3014, 0.6246], ["Tm", 0.3875, 0.4633, 0.7376], ["Tm", 0.5994, 0.0518, 0.5639], ["Tm", 0.6198, 0.3641, 0.5668], ["O", 0.4229, 0.7687, 0.6317], ["O", 0.4961, 0.6114, 0.7741], ["O", 0.6945, 0.6761, 0.8984], ["Tm", 0.0549, 0.7856, 0.5359], ["O", 0.9424, 0.5794, 0.8807], ["Tm", 0.0759, 0.1345, 0.8118], ["O", 0.8247, 0.2583, 0.691], ["O", 0.2428, 0.0447, 0.7962], ["O", 0.0055, 0.1865, 0.5739], ["N", 0.1463, 0.6283, 0.4772], ["O", 0.7512, 0.0931, 0.5222], ["O", 0.7415, 0.3366, 0.5081], ["Tm", 0.9295, 0.3979, 0.8941], ["Tm", 0.8206, 0.6919, 0.8425], ["Tm", 0.3083, 0.4266, 0.8974], ["O", 0.7284, 0.7345, 0.6214], ["Tm", 0.1246, 0.6145, 0.9062], ["Tm", 0.3567, 0.3048, 0.5527], ["Tm", 0.1336, 0.6688, 0.7085], ["O", 0.4886, 0.4742, 0.8688], ["O", 0.2348, 0.2617, 0.4992], ["O", 0.5824, 0.8645, 0.5707], ["Tm", 0.015, 0.8903, 0.8877], ["Tm", 0.6699, 0.6247, 0.7512], ["O", 0.7802, 0.7724, 0.776], ["Tm", 0.6623, 0.3994, 0.6777], ["Tm", 0.3393, 0.8161, 0.9161], ["O", 0.6596, 0.0788, 0.9005], ["Tm", 0.5862, 0.8454, 0.6443], ["N", 0.2499, 0.2401, 0.6051], ["N", 0.1169, 0.1282, 0.9772], ["O", 0.9666, 0.4287, 0.5792], ["O", 0.8923, 0.0548, 0.8062], ["O", 0.1766, 0.7895, 0.8785], ["Tm", 0.1116, 0.433, 0.8003], ["Tm", 0.9195, 0.4289, 0.7184], ["Tm", 0.6233, 0.8759, 0.8902], ["O", 0.7091, 0.2807, 0.6171], ["N", 0.3681, 0.4214, 0.9711], ["O", 0.075, 0.0605, 0.875], ["O", 0.0599, 0.0041, 0.506], ["N", 0.2139, 0.5541, 0.8422], ["Tm", 0.6611, 0.9212, 0.7545], ["O", 0.828, 0.8467, 0.8897], ["Tm", 0.4943, 0.1776, 0.7546], ["O", 0.2676, 0.9354, 0.9596], ["O", 0.5097, 0.357, 0.7737], ["O", 0.4809, 0.9894, 0.5099], ["Tm", 0.853, 0.5097, 0.5252], ["O", 0.7226, 0.5226, 0.5737], ["Tm", 0.166, 0.256, 0.717], ["O", 0.1179, 0.4162, 0.9179], ["O", 0.2764, 0.6155, 0.7494], ["Tm", 0.3982, 0.8418, 0.5515], ["Tm", 0.4026, 0.9674, 0.8178], ["Tm", 0.2141, 0.98, 0.7272], ["O", 0.7313, 0.6577, 0.4964], ["O", 0.5024, 0.7822, 0.9561], ["O", 0.832, 0.0537, 0.6176], ["O", 0.0089, 0.7633, 0.9461], ["O", 0.0951, 0.8203, 0.7505], ["O", 0.1242, 0.9869, 0.6617], ["Tm", 0.3997, 0.6263, 0.832], ["Tm", 0.9314, 0.8876, 0.7689], ["O", 0.4873, 0.7428, 0.8738], ["Tm", 0.7081, 0.1195, 0.6643], ["O", 0.4441, 0.4481, 0.5078], ["O", 0.3036, 0.2377, 0.8959], ["O", 0.7806, 0.883, 0.9746], ["O", 0.4338, 0.965, 0.8877], ["Tm", 0.2237, 0.8103, 0.6294], ["O", 0.6799, 0.126, 0.7643], ["O", 0.2214, 0.4519, 0.5601], ["O", 0.5649, 0.0346, 0.6335], ["O", 0.9308, 0.2509, 0.9452], ["O", 0.0587, 0.0832, 0.7416], ["N", 0.896, 0.853, 0.4844], ["O", 0.3415, 0.7685, 0.4892], ["O", 0.2254, 0.7311, 0.5643], ["O", 0.5914, 0.7835, 0.7132], ["O", 0.3339, 0.6157, 0.9163], ["Tm", 0.9124, 0.0342, 0.5552], ["O", 0.7418, 0.4607, 0.7346], ["O", 0.8396, 0.4731, 0.656], ["O", 0.515, 0.2107, 0.5546], ["O", 0.7678, 0.4346, 0.9512], ["O", 0.931, 0.6601, 0.554], ["O", 0.6346, 0.9306, 0.8256], ["O", 0.4653, 0.6459, 0.5612], ["O", 0.3194, 0.1395, 0.707], ["Tm", 0.8189, 0.7289, 0.9447], ["Tm", 0.5327, 0.6048, 0.9205], ["Tm", 0.7105, 0.1052, 0.8334], ["O", 0.2451, 0.3485, 0.7672], ["Tm", 0.3051, 0.5928, 0.5277], ["Tm", 0.1595, 0.0691, 0.601], ["Tm", 0.727, 0.2336, 0.9334], ["O", 0.2363, 0.5992, 0.6487], ["N", 0.8169, 0.9783, 0.7098], ["Tm", 0.0837, 0.3288, 0.5385], ["Tm", 0.1248, 0.2093, 0.911], ["O", 0.5213, 0.5314, 0.6876], ["O", 0.463, 0.4015, 0.6052], ["Tm", 0.422, 0.5795, 0.6316], ["Tm", 0.8804, 0.6242, 0.6193], ["O", 0.5116, 0.1517, 0.829], ["O", 0.7486, 0.2953, 0.8679], ["O", 0.3053, 0.3706, 0.6811], ["N", 0.1616, 0.613, 0.9794], ["Tm", 0.1578, 0.7288, 0.8095], ["N", 0.0263, 0.9069, 0.5878], ["Tm", 0.4667, 0.1446, 0.8951], ["O", 0.3371, 0.7953, 0.8025], ["O", 0.4687, 0.9644, 0.7535], ["Tm", 0.9454, 0.9177, 0.653]]}, "definitions": "The barrier for holes is the channel's valence edge less the insulator's, and that for electrons is the insulator's conduction edge less the channel's. By our own rule, the glass's valence edge passes over one filled level for every 20 anions, which in oxides usually puts it 0.2 to 0.7 eV under the highest, and with nitrogen can put it further. Its conduction edge passes over up to as many empty levels that are spread over fewer than ten atoms.", "run_times": ["r²SCAN and HSE06 on the channel's crystal in our DFT code (8 atoms): 44 s on 16 vCPUs (Intel Xeon).", "melt, quench and vibrations of the glass with PET-MAD, 6 runs (102 atoms): 1,626 to 2,265 s each on 4 vCPUs (AMD EPYC).", "r²SCAN relaxation of the glass in our DFT code, 6 runs (102 atoms): 240 to 952 s each on 16 vCPUs (AMD EPYC, Intel Xeon).", "levels of the glass in our DFT code, once with HSE06 and twice with dielectric-dependent PBE0, 6 runs (102 atoms): 268 to 983 s each on 16 vCPUs (AMD EPYC, Intel Xeon).", "melt and quench of the insulator on the channel with PET-MAD, 10 runs (227 atoms): 635 to 1,503 s each on 16 vCPUs (AMD EPYC, Intel Xeon).", "r²SCAN relaxation of the stack in our DFT code, 10 runs (227 atoms): 363 to 1,202 s each on 16 vCPUs (AMD EPYC, Intel Xeon)."]}